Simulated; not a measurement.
{"formula": "Cs3Rb3MgCl8", "space_group": "R-3m", "property": "refractive index and optical absorption", "method": {"name": "r²SCAN+rVV10 by independent particles, moved to HSE06's gap, without excitons, local fields, phonons or spin–orbit coupling", "program": "dft", "known_error": "In our tests on 54 crystals with direct gaps over 1.2 eV, it missed the refractive index measured below the gap by 3% on average, while Abbe numbers were about a quarter too high, and absorption near the edge was often only half the measured."}, "notes": ["The onsets rest on HSE06's gap, which is too narrow in such halides, and leave out excitons, which lower a real edge and so take back part of that error. In our tests on five, that gap lay from 1.5 eV under the measured edge of absorption to 0.3 above it.", "The remaining notes are on the crystal's structure and ground state.", "The gap of a halide in r²SCAN+rVV10 is typically 25 to 35% too narrow, by our tests."], "values": {"refractive_index_at_long_wavelengths": 1.54, "electronic_permittivity": 2.38, "refractive_index_at_589_nm": 1.56, "birefringence_at_long_wavelengths": 0.006, "birefringence_at_589_nm": 0.007, "abbe_number": 50, "onset_of_direct_absorption_at_1_per_μm_eV": 5.77, "onset_above_band_gap_eV": 0.11, "onset_of_direct_absorption_at_10_per_μm_eV": 7.2, "direct_absorption_at_589_nm_per_μm": 0, "efficiency_of_an_ideal_solar_cell_0.5_μm_thick_by_direct_absorption_percent": 0.0}, "structure": {"cell": {"a": 9.154, "c": 23.53}, "sites": [["Cs", "9d", 0.5, 0, 0.5], ["Rb", "9e", 0.5, 0, 0], ["Mg", "3a", 0, 0, 0], ["Cl", "6c", 0, 0, 0.256], ["Cl", "18h", 0.1329, 0.8671, 0.0625]], "relaxed_in": "r²SCAN+rVV10", "starting_structure": "a calculated one from the Alexandria database"}, "ground_state": {"method": "r²SCAN+rVV10", "program": "dft", "energy_above_hull_meV_per_atom": 60, "magnetic_order": "none"}, "notes_on_the_results": {"notes": ["Every transition is moved up by 0.79 eV, which makes the least direct gap 5.71 eV, as in HSE06. The band gap in HSE06 is 5.66 eV, and without phonons nothing is absorbed between the two.", "The transition across r²SCAN+rVV10's least direct gap, at Γ, is weak: its Kane energy 2|p|²/m is 0.85 eV, as a mean over polarisations (0.00 across c and 2.6 along c). The first transition at that point whose mean Kane energy is 1 eV or more lies 0.05 eV higher.", "The polarisations' onsets lie close together: their spread, from where one reaches 1 per μm to where all do, is 0.06 eV.", "Up to 13 eV, the mean ε₂, smoothed by 0.1 eV, has peaks of 3.0 at 9.2 eV, 2.7 at 10.7 eV and 2.7 at 12.6 eV."]}, "run_times": {"this_property": ["HSE06 single point (15 atoms, 2×2×2 k-mesh): 11 s on 16 vCPUs (Intel Xeon).", "r²SCAN+rVV10 single point with independent-particle optics (15 atoms, 3×3×3 k-mesh, 156 bands, k·p interpolation between the k-points): 74 s on 4 vCPUs (Intel Xeon).", "r²SCAN+rVV10 single point with independent-particle optics (15 atoms, 3×3×3 k-mesh, 1 k-point for the optics, 51 empty bands): 52 s on 4 vCPUs (Intel Xeon).", "Together these used 11 vCPU-minutes."]}}